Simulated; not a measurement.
{"formula": "PtSnSe", "space_group": "P2_13", "property": "spin–orbit splittings at the band edges", "method": {"name": "r²SCAN with spin–orbit coupling", "program": "dft", "known_error": "In our tests on 11 semiconductors with no atom heavier than tellurium, r²SCAN's split-off energies were typically 5% under the measured ones (in Carrier and Wei, arXiv:cond-mat/0403409), while its gaps are usually too narrow, and its spin splittings have had only one test against measurement (Sakano et al., arXiv:1205.3005)."}, "notes": ["The bands, and so the gap, were made self-consistent with spin–orbit coupling, with no atom moved.", "Coordinates of k are in the reciprocal axes of the conventional cell."], "structure": {"cell": {"a": 6.319}, "sites": [["Pt", "4a", 0.003, 0.003, 0.003], ["Sn", "4a", 0.378, 0.378, 0.378], ["Se", "4a", 0.6221, 0.6221, 0.6221]], "relaxed_in": "r²SCAN", "starting_structure": "a calculated one from the Materials Project"}, "values": {"r²SCAN_gap_without_the_coupling_eV": 0.6, "r²SCAN_gap_with_the_coupling_eV": 0.59, "valence_top_at": "near k = (0.36, 0, 0.32)", "conduction_bottom_at": "near k = (0.12, 0, 0.04)", "valence_spin_splitting_meV": 130, "conduction_spin_splitting_meV": 14}, "ground_state": {"method": "r²SCAN", "program": "dft", "energy_above_hull_meV_per_atom": 7, "magnetic_order": "none"}, "notes_on_the_results": {"notes": ["Without the coupling, neither edge is a threefold level that lies clear of the other bands, so no split-off energy is given.", "Spins at the valence edge: the band's two branches lie 126 meV apart. The edge is a valley away from the k-points at which time reversal makes them meet, so it has no linear coefficient.", "Spins at the conduction edge: the band's two branches lie 14 meV apart. The edge lies 0.131 Å⁻¹ from Γ, where time reversal makes them meet, and 76 meV lower than the band there. That is more than the splitting, so the edge has been moved by something else, and no linear coefficient describes it.", "The remaining notes are on the crystal's structure and ground state.", "The crystal lies 7 meV per atom above another structure of this formula, one built by analogy with a form of PtGeSe, in space group Pca2_1.", "At its size, the gap in r²SCAN is typically 20 to 40% too narrow, by our tests, and can be under half the real one."]}, "run_times": {"this_property": ["r²SCAN+SOC single point with band energies (12 atoms, 54 k-points, with a search for the band edges over many further k-points): 42 s on 16 vCPUs (AMD EPYC)."]}}